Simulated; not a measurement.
{"formula": "Cs2Be3Se4", "space_group": "Ibam", "property": "spin–orbit splittings at the band edges", "method": {"name": "r²SCAN with spin–orbit coupling", "program": "dft", "known_error": "In our tests on 11 semiconductors with no atom heavier than tellurium, r²SCAN's split-off energies were typically 5% under the measured ones (in Carrier and Wei, arXiv:cond-mat/0403409), while its gaps are usually too narrow, and its spin splittings have had only one test against measurement (Sakano et al., arXiv:1205.3005)."}, "notes": ["The bands, and so the gap, were made self-consistent with spin–orbit coupling, with no atom moved.", "The crystal has an inversion, which with time reversal keeps every level twofold, so no band's spins are split.", "Coordinates of k are in the reciprocal axes of the conventional cell.", "The remaining notes are on the crystal's structure and ground state.", "The gap in r²SCAN is typically 20 to 30% too narrow, by our tests."], "caution": "Some of these results are doubtful; see the notes after them.", "structure": {"cell": {"a": 5.604, "b": 11.077, "c": 14.378}, "sites": [["Cs", "8j", 0.2353, 0.378, 0], ["Be", "4a", 0, 0, 0.25], ["Be", "8g", 0, 0.2641, 0.25], ["Se", "16k", 0.2251, 0.1322, 0.1654]], "relaxed_in": "r²SCAN", "starting_structure": "a guess, made by putting other elements into another crystal's structure, and relaxing or resizing it with learned potentials"}, "values": {"r²SCAN_gap_without_the_coupling_eV": 3.12, "r²SCAN_gap_with_the_coupling_eV": 3.02, "valence_top_at": "Γ", "conduction_bottom_at": "zone-boundary point k = (0, 0, 1)", "valence_spin_splitting_meV": 0, "valence_spin_splitting_coefficient_α_eV_Å": 0, "conduction_spin_splitting_meV": 0, "conduction_spin_splitting_coefficient_α_eV_Å": 0}, "ground_state": {"method": "r²SCAN", "program": "dft", "energy_above_hull_meV_per_atom": 0, "magnetic_order": "none"}, "notes_on_the_results": {"notes": ["Without the coupling, the valence edge at Γ has three levels within 193 meV. With it, the second pair of levels there lies 105 meV lower than the first, and the third 475 meV lower. The closest fit to one threefold level has a split-off energy of 399 meV. That doesn't count as a value, since without the coupling another level lies only 245 meV beyond them, and may be among those pairs.", "Without the coupling, the conduction edge isn't a threefold level that lies clear of the other bands, so it gets no split-off energy."]}, "run_times": {"this_property": ["r²SCAN+SOC single point with band energies (18 atoms, 24 k-points, with a search for the band edges over many further k-points): 28 s on 16 vCPUs (Intel Xeon)."]}}